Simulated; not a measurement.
{"step": "HBr* + O* → OH* + Br*", "face": "tetragonal MoSi₂(112)", "about": "Part of a network of reactions for the thermal atomic layer deposition of MoSi2 on itself. The slab was cut from the crystal at rev-vdW-DF2's lattice (a = 3.215, c = 7.867 Å), and is 8.3 Å thick, with its lowest 57% of atoms held and Si outermost. In rev-vdW-DF2 it had the lowest surface energy of 19 endings of 9 low-index faces that aren't polar, each in its smallest cell, at chemical potentials midway between those of the film's equilibria with its two neighbouring solids. In rev-vdW-DF2's tests of this slab with Cl, CO and an adatom, a finer k-mesh than the energies' moved an energy of adsorption by up to 0.02 eV (1.8%), a wider cell (where the site was the same) by 0.03 eV (2.3%), and more held layers by 0.09 eV (7.4%), where the percentages are of those energies' mean size. Its outer atoms shift off their symmetric places, in patterns that lie within 0.02 eV a cell of one another. The film is taken to be this form of the crystal, though it may grow in another, or be amorphous.", "method": "Plane-wave PAW DFT in our DFT code. rev-vdW-DF2 made the structures and vibrations, from starts that learned potentials proposed, and r²SCAN+rVV10, optB88-vdW and RPBE are single points on those structures. optB88-vdW is close kin to rev-vdW-DF2, so their agreement shows little, and RPBE has no dispersion, so it binds large fragments too weakly. A star marks what is adsorbed. Each fragment is alone in its cell on a clean face, where a film that grows is crowded and rough. Energies are electronic, with no zero-point energy unless they say so. The slab is Mo24Si60, with its lowest 48 atoms held, in a cell of 1.24 nm² by 25 Å, with a dipole correction. Its k-mesh is 2×2 shifted for structures and 3×3 for energies, which are extrapolated from a Gaussian smearing of 0.2 eV. Each energy had a search for lower electronic states. rev-vdW-DF2's also tested for a magnet, and the other methods have spin only where it found one. Wavenumbers are with the slab held still, so by the reduced mass the stretch of a bond to one of its atoms is too low, by up to about half where that atom is much the lighter. Reactants and products are each at their lowest found, and apart, from runs that aren't among those timed here. Atoms count as bonded within 1.22 times the sum of their covalent radii plus 0.1 Å, and hollows of different stacking aren't told apart.", "search": "The learned potential PET-MAD began 18 scans and 40 guesses with the bonds half made, and refined the lowest, which it also tried at 24 other places. Another learned potential climbed from 32 copies of the lowest tops. DFT tried 4 of the lowest paths, and a lower one may exist. Moves between sites and conformers are taken to be faster than the step. One calculator jumped between all these structures, which is the likely cause of any warning on its trajectory's energy.", "known_errors": ["Against 15 barriers of small molecules on Ru, Rh, Ir and NiAl, derived from measurements (three are those of functionals that match molecular beams, one of them RPBE), the mean absolute error was 0.41 eV (46% of the mean size) in rev-vdW-DF2, 0.50 (55%) in r²SCAN+rVV10, 0.35 (39%) in optB88-vdW and 0.16 (18%) in RPBE. On average rev-vdW-DF2 put the 7 from the gas 0.56 eV (77%) too low, the 5 splittings on the surface 0.29 eV (31%) too low and the 3 recombinations 0.28 eV (22%) too high. In rev-vdW-DF2, 29 differences between them of over 0.2 eV (0.87 on average) were 58% off, and 86% had the right sign. So rev-vdW-DF2 missed our pass mark (0.2 eV and 25%, with differences under 50% off and 85% right in sign). RPBE met it. Trends between faces are barely tested. No measured case had a halogen, a precursor or a large ligand, or was on Mo or a silicide.", "A random 162 steps were searched again on PET-MAD alone, about three times as hard and from another seed. In rev-vdW-DF2 its top was over 0.1 eV lower (about 14% of a typical barrier) in 24, and that much higher in 11. Only 10 of the lower ones were converged saddles that lead to the products, and those were at most 0.5 eV lower.", "As a test of the program alone, VASP made r²SCAN+rVV10 single points on the same structures for 1099 steps of smaller fragments without spin. Its barriers differed from our DFT code's by a mean 0.004 eV (0.6% of their mean size), and by at most 0.03."], "outcome": "The top is a saddle that was converged on DFT's forces, with a negative curvature along its mode. DFT relaxations from its two sides gave the structures before and after it. Those could stop at 0.05 eV/Å, so either may be a shelf and no true minimum.", "top_above_the_reactants_eV": {"rev-vdW-DF2": -0.06, "r²SCAN+rVV10": -0.11, "optB88-vdW": -0.03, "RPBE": 0.02, "range": "0.13 eV, of values near zero (0.08 eV without RPBE)"}, "reaction_energy_eV": {"rev-vdW-DF2": -1.71, "r²SCAN+rVV10": -1.93, "optB88-vdW": -1.67, "RPBE": -1.95, "range": "0.28 eV, 15% of their mean size (0.26 eV without RPBE)", "signs": "agree"}, "rates": {"about": "By transition-state theory, at kT/h over the highest in free energy of the top and the two sides, with no tunnelling, diffusion or count of equivalent paths. Where two fragments meet, a constant is per site, and is to be multiplied by both coverages. The adsorbate's atoms vibrate harmonically on a rigid slab, with imaginary modes and those under 50 cm⁻¹ raised to that, which understates the entropy of what is loosely bound.", "°C": [200, 300, 400], "forward": {"rev-vdW-DF2_zero_point_change_to_the_top_eV": 0.0, "rev-vdW-DF2_prefactor_over_the_top_at_300_°C_per_s": "5.4e+11", "log10_rate_constant_per_s": {"rev-vdW-DF2": [12.4, 12.3, 12.2], "r²SCAN+rVV10": [13.0, 12.7, 12.6], "optB88-vdW": [12.2, 12.0, 12.0], "RPBE": [11.5, 11.5, 11.5], "range": [1.5, 1.2, 1.1], "range_without_RPBE": [0.8, 0.7, 0.6]}}, "backward": {"rev-vdW-DF2_zero_point_change_to_the_top_eV": -0.12, "rev-vdW-DF2_prefactor_over_the_top_at_300_°C_per_s": "7.3e+11", "log10_rate_constant_per_s": {"rev-vdW-DF2": [-4.4, -1.6, 0.4], "r²SCAN+rVV10": [-6.3, -3.1, -0.9], "optB88-vdW": [-4.3, -1.5, 0.5], "RPBE": [-7.9, -4.5, -2.1], "range": [3.6, 3.0, 2.6], "range_without_RPBE": [2.0, 1.6, 1.4]}}}, "in_rev-vdW-DF2": {"apart": {"HBr*": "no bond to the slab", "O*": "O to 1 Mo and 2 Si", "Br*": "Br to 1 Si", "OH*": "O to 1 Si"}, "along_the_path": {"before": {"eV_against_the_top_on_the_structures_mesh": -0.01, "parting_Br1–H2_Å": 1.49, "forming_H2–O3_Å": 1.69, "bonded": "O to 2 Si"}, "top": {"eV_against_the_top_on_the_structures_mesh": 0.0, "parting_Br1–H2_Å": 1.55, "forming_H2–O3_Å": 1.48, "bonded": "O to 2 Si"}, "after": {"eV_against_the_top_on_the_structures_mesh": -0.41, "parting_Br1–H2_Å": 2.24, "forming_H2–O3_Å": 1.01, "bonded": "Br to 1 Si; O to 2 Si"}}, "at_the_top": {"bonds_to_the_slab_Å": {"O3–Si(s)": [1.76, 1.76]}, "own_bonds_Å": {"Br1–H2": 1.55}, "bader_charge_e": -1.6, "bader_charges_e": {"Br1": -0.38, "H2": 0.34, "O3": -1.56}, "work_function_eV": {"clean": 4.58, "with_it": 4.92}, "largest_move_of_a_slab_atom_Å": 0.58, "wavenumbers_cm-1": "49i 34 66 219 400 465 745 827 1276", "structure_Å": "Br1 0.00 0.00 2.53; H2 -0.70 -1.10 1.68; O3 -1.15 -2.24 0.86; Si(s) -2.38 -2.61 -0.34; Si(s) 0.17 -3.05 0.02"}}, "notes": ["In rev-vdW-DF2, r²SCAN+rVV10, optB88-vdW the top lies below the reactants or the products, so the barrier is only the rise to the higher of those."], "doubts": ["Some of these results are doubtful; see the notes after them."], "notes_on_the_results": {"doubts": ["The top moves distant atoms of the slab by up to 0.48 Å, so its energy may include a change of the face itself."]}, "run_times": ["a search for a fragment's poses with the learned potential PET-MAD (86 atoms): 193 s on 16 vCPUs (AMD EPYC).", "a search for a step's saddles with the learned potential PET-MAD (87 atoms): 1,387 s on 16 vCPUs (AMD EPYC).", "rev-vdW-DF2 search for a saddle and its ends in our DFT code, with the learned potential PET-MAD choosing the steps, 2 runs (87 atoms): 375 to 852 s each on 16 vCPUs (AMD EPYC).", "rev-vdW-DF2 relaxation of a slab in our DFT code (84 atoms): 23 s on 16 vCPUs (AMD EPYC).", "rev-vdW-DF2 single point on a slab in our DFT code, with a search for lower electronic states, 3 runs (84 to 87 atoms): 16 to 254 s each on 16 vCPUs (AMD EPYC).", "r²SCAN+rVV10 single point on a slab in our DFT code, with a search for lower electronic states, 2 runs (84 to 87 atoms): 92 to 144 s each on 16 vCPUs (AMD EPYC).", "optB88-vdW single point on a slab in our DFT code, with a search for lower electronic states, 2 runs (84 to 87 atoms): 29 to 34 s each on 16 vCPUs (AMD EPYC).", "RPBE single point on a slab in our DFT code, with a search for lower electronic states, 2 runs (84 to 87 atoms): 27 to 41 s each on 16 vCPUs (AMD EPYC).", "searches for saddles and their ends with a learned potential, and not DFT (87 atoms): 17 s on one shared H100.", "rev-vdW-DF2 force constants of an adsorbate by finite differences in our DFT code (87 atoms): 238 s on 16 vCPUs (AMD EPYC)."]}